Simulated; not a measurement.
{"formula": "Ni6Pt5Ge", "space_group": "Immm", "property": "orbital make-up of the electronic states", "method": {"name": "r²SCAN, with Löwdin's projections of the states", "program": "our DFT code", "known_error": "In our tests on 61 crystals, our DFT code and VASP agreed within 0.05 eV on a centre and 1 point on a share nine times in ten, but another choice of orbitals often changes a share by 10 to 60% of itself, and typically moves a centre by 0.1 eV, or by 0.3 for an early metal's d and 0.7 for a metal's p."}, "notes": ["Our DFT code projects the states on free atoms' orbitals, made orthogonal by Löwdin's method, and our own script averages over energy, so counts and shares are approximate.", "A shell's centre is the mean energy of the middle 80% of its filled states, over all its element's atoms, and its marks are the means around their 10% and 90% points. Its count includes its share of the bonds, so a formally empty shell has one too.", "Energies are from the Fermi level, and states are counted down to −12 eV, or −17 for Ge 4s and Ge 4p. A shell may have gaps between its marks, so its centre is a mean and needn't be a level. Weight in a distant band can pull a mark far out, and the centre too.", "Densities of states are of both spins, and are converged to about 5%, except beside narrow peaks and in dips. Those at the Fermi level are averaged over about 0.1 eV, so beside a steep edge they take in its tail.", "The rest of the states lies in shells that aren't named, such as most elements' outer s, or in no orbital, as between the atoms. Most metals' empty p shells aren't projected on, so their neighbours' counts and shares take in part of that weight.", "These states are calculated without spin–orbit coupling, which would split Pt 5d.", "The remaining notes are on the crystal's structure and ground state.", "r²SCAN can give a metal moments that are too large, or that the real one lacks, and can choose the wrong order."], "values": {"filled_shells": {"Ni 3d": {"electrons_per_atom": 8.8, "centre_eV": -1.98, "lower_mark_eV": -4.3, "upper_mark_eV": -0.6}, "Pt 5d": {"electrons_per_atom": 9.0, "centre_eV": -3.85, "lower_mark_eV": -6.1, "upper_mark_eV": -1.0}, "Ge 4s": {"electrons_per_atom": 1.5, "centre_eV": -9.98, "lower_mark_eV": -11.6, "upper_mark_eV": -3.6}, "Ge 4p": {"electrons_per_atom": 3.0, "centre_eV": -5.0, "lower_mark_eV": -7.6, "upper_mark_eV": -1.6}}, "states_at_the_fermi_level_per_eV_per_atom": 1.11, "mean_states_per_eV_per_atom_in_ranges_from_the_fermi_level": {"−1.5 to 0 eV": 1.59, "−0.3 to 0 eV": 1.04, "0 to 0.3 eV": 1.02, "0 to 1.5 eV": 0.56}, "shares_at_the_fermi_level_percent": {"Ni 3d": 68, "Pt 5d": 23, "Ge 4p": 2, "Ge 4s": 1, "the rest": 6}, "states_at_the_fermi_level_per_eV_per_atom_of_its_element": {"Ni 3d": 1.51, "Pt 5d": 0.62, "Ge 4s": 0.071, "Ge 4p": 0.26}}, "structure": {"cell": {"a": 3.772, "b": 7.339, "c": 11.24}, "sites": [["Ni", "4g", 0, 0.243, 0], ["Ni", "8l", 0, 0.2509, 0.3336], ["Pt", "2b", 0, 0.5, 0.5], ["Pt", "4i", 0, 0, 0.1696], ["Pt", "4j", 0.5, 0, 0.3433], ["Ge", "2c", 0.5, 0.5, 0]], "relaxed_in": "r²SCAN", "starting_structure": "a calculated one from the Alexandria database"}, "ground_state": {"method": "r²SCAN", "program": "our DFT code", "energy_above_hull_meV_per_atom": 37, "magnetic_order": "ferromagnetic"}, "notes_on_the_results": {"notes": ["Within 1.5 eV of the Fermi level the density of states, per eV and atom and averaged over about 0.1 eV, is highest (2.43) at −1.10 eV. Within 1.5 eV of the Fermi level it is lowest (0.30) at +1.15 eV."]}, "run_times": {"this_property": ["Our DFT code, r²SCAN single point with density of states (12 atoms, 11×11×11 k-mesh, 20×20×20 k-mesh for the density of states, spin-polarised): 5.0 min on 16 vCPUs (AMD EPYC)."]}}